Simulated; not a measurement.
{"formula": "Cs3Y3PuSe8", "space_group": "R-3m", "property": "Bader charges", "method": {"name": "r²SCAN+rVV10, with Bader's analysis of the density", "program": "our DFT code", "known_error": "In our tests on over 100 crystals, our DFT code's and VASP's mean charges of an element differed by 0.01 e in the median, and by about 0.3 e at most, in perchlorates, where our DFT code's match a calculation with all the electrons."}, "notes": ["Sites are numbered by element in the order of the structure's list, and are given only where an element's atoms differ by 0.05 e or more.", "A Bader charge is not an oxidation state: in a salt it's usually smaller, and in an alloy it also counts how the atoms share the space.", "Our own script averages the atoms' charges, and gives any maximum of the density on a bond between two like atoms of a non-metal or metalloid to those atoms.", "The values leave out spin–orbit coupling.", "The remaining notes are on the crystal's structure and ground state.", "A partly filled 5f shell has several states in r²SCAN, and a calculation can end in one that is up to 0.1 eV per atom above the lowest, with another gap and another ranking of the magnetic orders.", "r²SCAN puts the filled 5f levels of plutonium too high and the empty ones too low, so the real gap may be much wider than r²SCAN's.", "r²SCAN+rVV10 can choose the wrong magnetic order, or give one to a crystal that really has none."], "caution": "The crystal's structure or ground state is in some doubt; see the notes after the results.", "values": {"mean_charges_e": {"Cs": 0.79, "Y": 1.97, "Pu": 1.84, "Se": -1.27}, "charges_of_unlike_sites_e": {"Se1": -1.37, "Se2": -1.23}, "mean_basin_volumes_Å3": {"Cs": 37.9, "Y": 15.3, "Pu": 20.2, "Se": 38.5}}, "structure": {"cell": {"a": 8.37, "c": 25.184}, "sites": [["Cs", "9d", 0.5, 0, 0.5], ["Y", "9e", 0.5, 0, 0], ["Pu", "3a", 0, 0, 0], ["Se", "6c", 0, 0, 0.2713], ["Se", "18h", 0.1654, 0.8346, 0.0607]], "relaxed_in": "r²SCAN+rVV10", "starting_structure": "a calculated one from the Alexandria database"}, "ground_state": {"method": "r²SCAN+rVV10", "program": "our DFT code", "energy_above_hull_meV_per_atom": 24, "magnetic_order": "antiferromagnetic", "kind_of_order_is_decided_in_this_method": false}, "notes_on_the_results": {"notes": ["The basins leave out 4% of the cell, where the density is under 0.001 electrons per bohr³.", "The remaining notes are on the crystal's structure and ground state.", "The ground state's moments on plutonium are the spins alone, without the orbital moments that spin–orbit coupling brings. The real moments on plutonium, and their order, may be quite different, or they may vanish.", "The magnetic order is undecided, since the lowest states are too close to rank with confidence.", "The ground state's band edges weren't searched for again with spin–orbit coupling, so its gap with that may be too wide."]}, "run_times": {"this_property": ["Our DFT code, r²SCAN+rVV10 single point with Bader charges (30 atoms, 49 k-points, spin-polarised): 2.4 min on 16 vCPUs (Intel Xeon)."]}}